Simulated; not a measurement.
{"property": "capture of carriers at a defect's level", "host": "Hf₀.₅Zr₀.₅O₂ in hafnia's polar orthorhombic form, with Hf and Zr in alternate (001) planes", "formula": "HfZrO4", "space_group": "Pc", "defect": "Al on a site of Hf next to La on a site of Zr", "symbol": "Al_Hf–La_Zr", "level": "(0/-1)", "series": ["Capture at the levels of Al_Hf–La_Zr in Hf₀.₅Zr₀.₅O₂ in hafnia's polar orthorhombic form, with Hf and Zr in alternate (001) planes", "Capture at the (0/-1) level of Al_Hf in Hf₀.₅Zr₀.₅O₂ in hafnia's polar orthorhombic form, with Hf and Zr in alternate (001) planes, alone and with a neighbouring defect", "Capture at the (0/-1) level of La_Zr in Hf₀.₅Zr₀.₅O₂ in hafnia's polar orthorhombic form, with Hf and Zr in alternate (001) planes, alone and with a neighbouring defect"], "method": "Every value is calculated by DFT, and not measured, in our plane-wave PAW DFT code. Each is under its method's name: the screened hybrid HSE06; DD-r²SCAN, which is r²SCAN with a share of 1/ε∞ = 0.205 of unscreened exact exchange; the middle-range hybrid HISS; or plain r²SCAN, whose gap is too narrow. The cell has 144 sites, on r²SCAN's lattice, with one mean-value k-point and smooth cutoffs centred on 510 eV (HSE06 and HISS) and 540 eV (DD-r²SCAN and r²SCAN). Each charge's start came from a search of many sites, shapes and spins in r²SCAN and HSE06, on an earlier build. HSE06 relaxed those starts. To find two states that a downhill path joins, one charge's structure is then given the other charge and relaxed. Each method relaxed both states at those spins, and followed each along the line through the minima, with closed shells kept unpolarised. Lower electronic states were searched for at both minima's structures, and not at the other points. The points take a looser SCF tolerance than the default, which moved a test's energy by under 0.2 meV. Where the carrier leaves its orbital on the defect, the difference of the two curves is extended as a straight line. Levels have Kumagai and Oba's correction (Phys. Rev. B 89, 195205), and count from that method's own band edges. The ions beyond the cell are added, as a second vibration that a point charge displaces, to the relaxation energies, Huang–Rhys factors, light, barriers and cross-sections. Cross-sections follow Alkauskas, Yan and Van de Walle (Phys. Rev. B 90, 075202), on each method's anharmonic curves. All take HSE06's electron–phonon coupling with the bands within 26 meV of the edge, uncorrected for the cell's charge, and a point charge's Sommerfeld factor at HSE06's harmonic mean mass. That analysis is by our own code. There is no spin–orbit coupling, dispersion term, vibrational entropy or narrowing of the gap by vibrations.", "lab_check": {"result": "This kind missed most of the marks that were set before it was compared with measurements. Only its levels passed. The figures are HSE06's, mostly for Si, Ge and GaN, and no gate oxide or silicon nitride was checked.", "levels": "Passed in HSE06 and DD-r²SCAN, and missed in the other two. 55 of 57 were found, and missed by 0.13 eV on average (10% of the gap), and by up to 0.67. DD-r²SCAN's missed by 0.13, HISS's by 0.18 and r²SCAN's by 0.28. Differences within a host missed by 0.14 eV, which is 90% of their mean size, though those over 0.2 eV had the right sign in 93% of pairs. The only three in oxides (Ga₂O₃ and ZnO) were all about 0.4 eV too shallow (34 to 71% of their depth). HSE06's gaps of GaN and AlN are 8% too narrow, and the other hybrids' 5 to 16% too wide. Oxides' gaps may be further off.", "relaxation_energies": "Missed. 20 were too large by 0.17 eV on average (53% of the measured mean), as an offset and not a factor, and the other hybrids' were larger still. In GaN about 0.07 eV of that comes from how the measured ones are defined. Changes within a host were good to 28%, and those over 0.1 eV had the right sign in 96% of pairs. Ten phonon energies were 37% too low, largely as they leave out the ions beyond the cell.", "light": "Missed. All 16 energies were too low, by 0.45 eV on average (17%; DD-r²SCAN's missed by 12% and HISS's by 11%) and by up to 1.3 in ZnO, though changes over 0.2 eV within a host all had the right sign. Ten widths in GaN were within 11% on average, but their order was unreliable.", "cross_sections": "Missed badly. 30 of 44 got a value. The 16 that release under three times their relaxation energy were off by a median factor of 10, and by up to 10⁵. The other 14 were off by a median factor of about 6,000, and by up to 10¹⁰ or more, nearly all too low, as were all 7 at attractive centres.", "barriers": "Missed. The cross-sections' own had a value for only 11, which missed by 0.02 eV on average, or as much as their size. Of the 16 classical barriers on the curves, 8 were under 0.1 eV, and the rest were 0.12 to 2.3 eV. So a high barrier or a small cross-section here doesn't show that the real capture is slow."}, "known_error": "A random sample, of 69 levels of 25 defects, was repeated in HSE06 in a cell about twice as large, at one k-point. In gaps over 2 eV the levels moved by 0.3% of the gap on average, the relaxation energies by 1.5% of their mean and the barriers by 5% of theirs. In narrower gaps those were 1.3%, 7% and 27%, the last mostly in a few cases. Cross-sections typically moved under twofold, but at worst by over 10⁵ (in Ge). By the later, fuller set of those repeats, about one in nine distances between the minima, and one in seven Huang–Rhys factors, moved by 10% or more. Searching 26 crossings in all coordinates changed their barriers by about 20% of their mean, and lowered 5 by over 0.1 eV. In a small cell, VASP's HSE06 repeated 172 sums of the two relaxation energies to 0.3% of their mean in the wider gaps, and to 0.5% in the narrower. In one more it ended in another electronic state, and was 55% higher. A barrier that rests on an extended curve is rough. Searching 61 defects again, with three times the random moves, found a lower state at 7 of their 183 stable charges (4%).", "definitions": "Q is the mass-weighted distance along the straight line from the higher charge's minimum (x = 0) to the lower's (x = 1). A charge's relaxation energy is its energy at the other's structure above its own minimum. Its phonon energy is from the cell's curvature along Q about that minimum, and its Huang–Rhys factor counts the phonons in its relaxation. A barrier on the curves is the least classical energy at which the two states meet, with the carrier at its band's edge. Tunnelling or a crossing off the line can make a real activation energy far lower, and a repulsive centre's field adds to it. Marcus's is (released − λ)²/4λ, for the mean relaxation energy λ, where the two are within twofold. A capture is inverted if it releases more than the final charge's relaxation energy. Light's energies are vertical ones, between the level and that band's edge. They're given where they lie in the gap and both charges keep the carrier on the defect, and don't show that it glows. A width is at half height, for a Gaussian. It takes one vibration along the line for all those in the cell, and so is narrower than they would give wherever soft and stiff ones both take part. A cross-section is for direct capture by many phonons alone, into one final structure, and is the coefficient over √(3kT/m), with the density-of-states mass. It leaves out capture through excited or hydrogen-like states, other vibrations, Auger capture and light, so a real one can be far larger. The carrier is taken to be in its band, though many oxides trap holes by themselves. A host's atom between the sites, with an empty site beside it, has sometimes just swung aside by about 1 Å, with its bonds whole. A small v is a vacancy.", "notes_with_values_in_HSE06_unless_they_name_another_method": ["In this host HSE06 traps a hole with no defect, about 0.35 eV from its band's edge. So a defect binds one only by as much as its level is deeper than that.", "Some of these results are doubtful; see the notes after them."], "band_gap_eV": {"HSE06": 5.62, "DD-r²SCAN": 6.33, "HISS": 6.49, "r²SCAN": 4.47}, "level_above_valence_band_eV": {"HSE06": 1.81, "DD-r²SCAN": 2.03, "HISS": 2.45, "r²SCAN": 0.79}, "distance_between_the_minima_u½Å": {"HSE06": 3.67, "DD-r²SCAN": 3.61, "HISS": 3.62, "r²SCAN": 3.88}, "longest_move_of_an_atom_Å": {"HSE06": 0.45, "DD-r²SCAN": 0.45, "HISS": 0.46, "r²SCAN": 0.46}, "part_of_each_relaxation_energy_from_ions_beyond_the_cell_eV": 0.29, "states": [{"charge": 0, "net_spin_μB": 0, "structure_in_HSE06": "One O lies between the sites, with 1 O at 1.45 Å, 1 Al at 1.95 Å, 1 Zr at 2.20 Å and 1 La at 2.94 Å. One Al lies 0.46 Å from a 7-fold site of Hf, with 5 O at 1.81 to 1.95 Å. One La lies on a 7-fold site of Zr, with 8 O at 2.31 to 2.94 Å. A 3-fold site of O is empty, 1.18 Å from the O, 2.50 Å from the Al and 1.76 Å from the La. Of the host's other atoms, these have drawn together: O–Zr from 3.23 to 2.54 Å and Zr–O from 3.23 to 2.65 Å.", "relaxation_energy_eV": {"HSE06": 2.37, "DD-r²SCAN": 2.42, "HISS": 3.02, "r²SCAN": 1.35}, "phonon_energy_meV": {"HSE06": 65, "DD-r²SCAN": 65, "HISS": 69, "r²SCAN": 57}, "Huang_Rhys_factor": {"HSE06": 36.0, "DD-r²SCAN": 36.0, "HISS": 43.0, "r²SCAN": 22.0}}, {"charge": -1, "net_spin_μB": 1, "structure_in_HSE06": "One Al lies 0.36 Å from a 7-fold site of Hf, with 5 O at 1.84 to 1.98 Å. One La lies on a 7-fold site of Zr, with 8 O at 2.32 to 2.75 Å. Those two atoms are 3.70 Å apart. Of the host's other atoms, these have drawn together: O–Zr from 3.23 to 2.60 Å.", "relaxation_is_a_rough_one_from_an_extended_curve_in": "HSE06, DD-r²SCAN, HISS and r²SCAN", "relaxation_energy_eV": {"HSE06": 4.15, "DD-r²SCAN": 4.21, "HISS": 4.59, "r²SCAN": 3.7}, "phonon_energy_meV": {"HSE06": 40, "DD-r²SCAN": 41, "HISS": 43, "r²SCAN": 33}, "Huang_Rhys_factor": {"HSE06": 100.0, "DD-r²SCAN": 99.0, "HISS": 100.0, "r²SCAN": 110.0}}], "electron_capture": {"reaction": "Al_Hf–La_Zr(0) + e⁻ → Al_Hf–La_Zr(-1)", "centre": "neutral", "energy_released_eV": {"HSE06": 3.8, "DD-r²SCAN": 4.31, "HISS": 4.05, "r²SCAN": 3.68}, "barrier_rests_on_an_extended_curve_in": "HSE06, DD-r²SCAN, HISS and r²SCAN", "barrier_on_the_curves_eV": {"HSE06": 0.01, "DD-r²SCAN": "0.0 to 0.1, by where the extension begins", "HISS": 0.02, "r²SCAN": "0.0 to 0.3, by where the extension begins"}, "Marcus's_barrier_eV": {"HSE06": 0.02, "DD-r²SCAN": 0.07, "HISS": 0.0}, "no_cross_section": "No usable electron–phonon coupling was obtained."}, "hole_capture": {"reaction": "Al_Hf–La_Zr(-1) + h⁺ → Al_Hf–La_Zr(0)", "centre": "attractive", "energy_released_eV": {"HSE06": 1.81, "DD-r²SCAN": 2.03, "HISS": 2.45, "r²SCAN": 0.79}, "barrier_on_the_curves_eV": {"DD-r²SCAN": 0.05, "HISS": 0.07}, "Marcus's_barrier_eV": {"HSE06": 0.16, "DD-r²SCAN": 0.13, "HISS": 0.12}, "no_cross_section": "No usable electron–phonon coupling was obtained."}, "agreement_between_methods": {"the_level_lies": {"in the gap's lower half": "HSE06, DD-r²SCAN, HISS and r²SCAN"}, "the_lower_barrier_on_the_curves_is": {"the electron's": "HSE06 and HISS"}, "the_electron's_capture_is": {"not inverted": "HSE06, HISS and r²SCAN", "inverted": "DD-r²SCAN"}, "the_hole's_capture_is": {"not inverted": "HSE06, DD-r²SCAN, HISS and r²SCAN"}, "range_of_λ_among_the_hybrids_as_percent_of_its_mean": 16}, "atoms_in_HSE06": {"orbital_that_takes_the_carrier": "By Löwdin's projections at x = 0.5 and one k-point, which can make like atoms differ, it has 43% on O1 (mostly p) and 41% on O2 (mostly p), and 2% on the half of the atoms that is furthest from the defect.", "bonds_and_near_distances_that_change_most_Å_from_0_to_-1": ["O2–O1 1.450 → 2.111", "O1–La1 2.936 → 2.493", "Zr1–O13 2.653 → 3.072", "Hf1–O2 2.242 → 2.112", "Zr2–O2 2.288 → 2.179", "O2–Zr1 2.235 → 2.137"], "columns": "atom | place at x = 0, in Å from the defect's middle | move to x = 1, in Å | moments at x = 0 and 1, in μB | Bader charges likewise", "nearest_atoms": ["Al1 | -0.60 -1.02 -1.54 | 0.06 0.06 0.09 | 0.00 0.01 | 2.58 2.58", "La1 | -0.40 1.62 1.19 | 0.00 0.00 0.00 | 0.00 0.02 | 2.21 2.20", "O1 | 0.72 -0.75 -0.13 | -0.21 0.39 0.11 | 0.00 0.46 | -0.80 -1.17", "O2 | 1.08 -2.14 0.10 | 0.04 -0.24 0.01 | 0.00 0.43 | -0.76 -1.08", "O3 | -1.08 0.68 -1.93 | -0.04 0.01 -0.07 | 0.00 0.01 | -1.51 -1.50", "O4 | -1.55 -1.86 -0.16 | -0.02 -0.01 0.00 | 0.00 0.00 | -1.49 -1.49", "O5 | 0.68 -2.03 -2.48 | 0.01 0.03 0.02 | 0.00 0.00 | -1.50 -1.50", "O6 | -1.89 -1.86 -2.63 | 0.02 0.01 0.01 | 0.00 0.00 | -1.47 -1.45", "Zr1 | 2.32 -0.79 1.38 | -0.16 -0.09 -0.15 | 0.00 -0.01 | 2.72 2.73", "O7 | 0.91 2.97 2.54 | 0.01 0.00 0.01 | 0.00 0.00 | -1.38 -1.38", "O8 | -2.43 0.76 0.44 | -0.01 0.00 -0.02 | 0.00 0.00 | -1.35 -1.35", "O9 | -1.21 0.75 3.23 | 0.01 0.01 0.02 | 0.00 0.00 | -1.36 -1.37", "O10 | 1.12 2.97 -0.14 | 0.01 0.01 0.01 | 0.00 0.00 | -1.38 -1.38", "O11 | -1.67 3.25 -0.11 | 0.00 0.01 -0.01 | 0.00 0.00 | -1.39 -1.39", "Zr2 | -0.60 -3.18 1.25 | 0.02 0.00 -0.03 | 0.00 0.00 | 2.74 2.74", "Hf1 | 2.43 -3.18 -1.36 | -0.02 0.00 0.00 | 0.00 0.01 | 2.77 2.77", "O12 | 2.91 -4.15 0.44 | 0.03 -0.05 -0.01 | 0.00 0.03 | -1.36 -1.35", "O13 | 3.98 0.67 2.84 | 0.10 0.11 0.12 | 0.00 0.00 | -1.41 -1.39", "Zr3 | 2.08 -5.86 1.21 | -0.01 -0.01 0.00 | 0.00 0.00 | 2.75 2.74"]}, "curves_in_HSE06": {"columns": "x | Q in u½Å | the cell's energy in eV above its own minimum, of Al_Hf–La_Zr(0) | of Al_Hf–La_Zr(-1). Brackets mark a point that the curve leaves out, as one charge's electrons are changing their state there or before it, and a dash one that wasn't obtained.", "points": ["-0.49 | -1.78 | 2.657 | –", "-0.38 | -1.40 | 1.446 | –", "-0.27 | -0.99 | 0.630 | –", "-0.18 | -0.66 | 0.253 | (4.111)", "0.00 | 0.00 | 0.000 | (3.750)", "0.25 | 0.92 | 0.310 | 2.032", "0.50 | 1.83 | 0.955 | 0.791", "0.75 | 2.75 | 1.609 | 0.174", "1.00 | 3.67 | 2.089 | 0.000", "1.22 | 4.46 | (2.372) | 0.110", "1.52 | 5.56 | (2.726) | 0.564", "1.84 | 6.74 | (3.323) | 1.366", "2.19 | 8.04 | – | 2.717"]}, "host_crystal": {"primitive_cell_Å": ["0.0000 5.0511 0.0000", "-0.0077 0.0000 5.0781", "5.2654 0.0000 -0.0080"], "supercell_matrix": [[-2, 1, -1], [1, -2, -1], [-1, -2, 1]], "nearest_image_Å": 12.5, "means_over_directions_in_r²SCAN": {"optical_permittivity": 4.88, "static_permittivity": 23.6, "mean_longitudinal_optical_phonon_meV": 83}, "masses_of_one_band_and_valley_in_HSE06": {"electron": {"density_of_states": 1.8, "harmonic_mean": 1.8}, "hole": {"density_of_states": 2.5, "harmonic_mean": 1.7}}}, "notes_on_the_results": {"notes_with_values_in_HSE06_unless_they_name_another_method": ["The search for starts, in HSE06 or r²SCAN, met a state a little under its own lowest Al_Hf–La_Zr(0), at this charge or another, in which the host had rearranged further or another defect had formed. That state wasn't taken as a start.", "At the other charge's structure Al_Hf–La_Zr(0) has a lower electronic state than the one whose values are given: by 0.45 eV in HSE06 (net spin 2 μB), 0.56 eV in DD-r²SCAN (net spin 2 μB), 0.65 eV in HISS (net spin 0 μB) and 0.27 eV in r²SCAN (net spin 2 μB).", "Al_Hf–La_Zr(-1) is never the lowest charge (a negative U), by at least 0.26 eV: 0 and -2 are equal at 1.56 eV from the valence band's edge.", "In r²SCAN the relaxation energy of Al_Hf–La_Zr(0) is from a calculated point that the curves leave out, where the carrier has partly spread. The extended curve passes above it, at 1.57 eV, since the spreading lowers that point and the extension can overshoot."]}, "run_times": ["HSE06 relaxation and search for lower electronic states in our DFT code, 3 runs (144 atoms): 31 to 49 s each on one H100.", "HSE06 in our DFT code: both charges' relaxations, the points of both curves, and the searches for lower electronic states (144 atoms): 329 s on one H100.", "HSE06 relaxation of the perfect supercell, and band edges in the primitive cell, in our DFT code (144 atoms): 24 s on one H200.", "HSE06 electron–phonon couplings with the band edges in our DFT code (144 atoms): 64 s on one H100.", "DD-r²SCAN in our DFT code: both charges' relaxations, the points of both curves, and the searches for lower electronic states (144 atoms): 383 s on one H100.", "DD-r²SCAN relaxation of the perfect supercell, and band edges in the primitive cell, in our DFT code (144 atoms): 24 s on one H200.", "HISS in our DFT code: both charges' relaxations, the points of both curves, and the searches for lower electronic states (144 atoms): 576 s on one H100.", "HISS relaxation of the perfect supercell, and band edges in the primitive cell, in our DFT code (144 atoms): 34 s on one H200.", "r²SCAN in our DFT code: both charges' relaxations, the points of both curves, and the searches for lower electronic states (144 atoms): 1,255 s on 32 vCPUs (AMD EPYC 9755).", "r²SCAN relaxation of the perfect supercell, and band edges in the primitive cell, in our DFT code (144 atoms): 17 s on 32 vCPUs (AMD EPYC)."]}